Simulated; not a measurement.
{"formula": "Bi5Sb7", "space_group": "Cm", "property": "band gap", "method": {"name": "HSE06, without phonons or spin–orbit coupling, but for the values that name the coupling", "program": "dft", "known_error": "In our tests HSE06 closed several narrow gaps, of up to 0.3 eV, and an optical one of 0.75 eV. A zero can also be false where the real crystal has a lower symmetry."}, "caution": "The crystal's structure or ground state is in some doubt; see the notes after the results.", "structure": {"cell": {"a": 7.64, "b": 13.244, "c": 8.19, "beta": 108.12}, "sites": [["Bi", "2a", 0, 0, 0], ["Bi", "4b", 0, 0.1666, 0.5037], ["Bi", "4b", 0.4983, 0.1676, 1], ["Sb", "2a", 0.2664, 0, 0.7989], ["Sb", "2a", 0.4994, 0, 0.4988], ["Sb", "2a", 0.7595, 0, 0.3039], ["Sb", "4b", 0.2637, 0.334, 0.7976], ["Sb", "4b", 0.2707, 0.1629, 0.3048]], "relaxed_in": "r²SCAN+rVV10", "starting_structure": "a guess, made by putting other elements into another crystal's structure, and relaxing or resizing it with learned potentials"}, "values": {"band_gap_eV": 0.0, "band_gap_with_spin_orbit_eV": 0.0}, "ground_state": {"method": "r²SCAN+rVV10", "program": "dft", "energy_above_hull_meV_per_atom": 6, "band_gap_eV": 0.0, "band_gap_with_spin_orbit_eV": 0.0, "magnetic_order": "none"}, "notes_on_the_results": {"notes": ["The valence and conduction bands overlap, by at least 0.03 eV.", "When HSE06 is made self-consistent with spin–orbit coupling, any gap is still under 0.05 eV.", "The remaining notes are on the crystal's structure and ground state.", "The ground state's bands, in r²SCAN+rVV10, touch or overlap only slightly, and that functional can close a real gap."]}, "run_times": {"this_property": ["HSE06 single point with band energies (12 atoms, 36 k-points, bands at 5 k-points): 39 s on 16 vCPUs (AMD EPYC).", "HSE06+SOC single point with band energies (12 atoms, 36 k-points, bands at 2 k-points): 5.3 min on 32 vCPUs (AMD EPYC).", "Together these used 3.0 vCPU-hours."]}}